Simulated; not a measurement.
{"formula": "Pb7O4(BO3)Br3", "space_group": "C2/c", "property": "relaxed structure and ground state", "method": {"name": "r²SCANh", "program": "dft", "in_general": "The crystal is relaxed with density functional theory in a plane-wave PAW code, using r²SCANh, a hybrid of r²SCAN with a tenth of exact exchange, with spin. DFT starts from a learned potential's guess (PET-MAD or PET-OMat) where that lies near the starting structure, and from the starting structure too where the guess goes far. A few collinear magnetic orders are tried wherever a moment survives, and the relaxation keeps the starting symmetry unless such an order lowers it. All this is at 0 K, for perfectly ordered crystals, without zero-point energy, spin–orbit coupling, a Hubbard U or long-range dispersion forces. Here r²SCAN relaxes each crystal first and searches its magnetic orders. r²SCANh then relaxes it again on a coarser k-mesh, and its energy is corrected to the usual mesh by the change that r²SCAN shows between the two. That leaves an error of about 2 meV per atom in an insulator, and up to 20 in a metal. Where both functionals give a crystal no moments and a gap of over 0.15 eV, and r²SCAN shows that the coarser mesh displaces its structure, that is corrected in the same way.", "caveats": ["Spin–orbit coupling, which is left out, may narrow this gap. In our tests on 186 insulators with lead, pooled over methods from PBE and r²SCAN to hybrids and G₀W₀, it took 0.3 eV off the gap in the median, and up to 1.4."]}, "structure": {"cell": {"a": 16.474, "b": 8.917, "c": 21.525, "beta": 98.5}, "sites": [["Pb", "8f", 0.0315, 0.1525, 0.9478], ["Pb", "8f", 0.0391, 0.2393, 0.1136], ["Pb", "8f", 0.1106, 0.4608, 0.5148], ["Pb", "8f", 0.1151, 0.3685, 0.6814], ["Pb", "8f", 0.1425, 0.2309, 0.2832], ["Pb", "8f", 0.1881, 0.0655, 0.5774], ["Pb", "8f", 0.2317, 0.1678, 0.8541], ["B", "8f", 0.2172, 0.0043, 0.7142], ["O", "8f", 0.0156, 0.3467, 0.0186], ["O", "8f", 0.065, 0.0445, 0.0495], ["O", "8f", 0.1019, 0.2614, 0.5886], ["O", "8f", 0.1426, 0.4219, 0.1234], ["O", "8f", 0.1901, 0.1057, 0.1714], ["O", "8f", 0.2284, 0.0312, 0.2775], ["O", "8f", 0.2321, 0.1469, 0.6949], ["Br", "4c", 0.25, 0.25, 0], ["Br", "4e", 0, 0.9625, 0.25], ["Br", "8f", 0.0733, 0.4631, 0.8498], ["Br", "8f", 0.1696, 0.1394, 0.415]], "relaxed_in": "r²SCANh", "starting_structure": "a measured one from the Crystallography Open Database", "before_relaxation": {"space_group": "C2/c", "cell": {"a": 16.197, "b": 8.928, "c": 21.278, "beta": 97.88}, "sites": [["Pb", "8f", 0.0327, 0.1523, 0.9465], ["Pb", "8f", 0.0384, 0.2387, 0.1143], ["Pb", "8f", 0.1122, 0.4602, 0.5144], ["Pb", "8f", 0.1144, 0.3654, 0.6833], ["Pb", "8f", 0.1393, 0.2347, 0.2827], ["Pb", "8f", 0.1901, 0.0647, 0.5756], ["Pb", "8f", 0.2295, 0.1655, 0.8533], ["B", "8f", 0.2165, 0.0036, 0.716], ["O", "8f", 0.0158, 0.3455, 0.0181], ["O", "8f", 0.066, 0.0442, 0.0491], ["O", "8f", 0.1024, 0.2611, 0.5892], ["O", "8f", 0.1428, 0.4212, 0.1253], ["O", "8f", 0.1899, 0.1037, 0.1706], ["O", "8f", 0.2286, 0.0388, 0.279], ["O", "8f", 0.2336, 0.1463, 0.6986], ["Br", "4c", 0.25, 0.25, 0], ["Br", "4e", 0, 0.9516, 0.25], ["Br", "8f", 0.0765, 0.4611, 0.8505], ["Br", "8f", 0.1693, 0.1418, 0.417]]}}, "values": {"volume_Å3_per_atom": 21.72, "density_g_per_cm3": 7.7, "formation_energy_eV_per_atom": -1.456, "band_gap_eV": 2.92, "least_direct_gap_eV": 2.96, "magnetic_order": "none"}, "measured": ["Measured at an unlisted temperature: a = 16.197 Å, b = 8.928 Å, c = 21.278 Å and β = 97.88° (Dong et al., Inorganic Chemistry, 2013; COD 4336254). The relaxed volume is 2.6% larger. In the measured cell, the relaxed fractional coordinates put every atom within 0.10 Å of its measured place."], "notes_on_the_results": {"notes": ["Relaxed Pb₇O₄(BO₃)Br₃: space group C2/c, 72 atoms in the primitive cell, 21.72 Å³ per atom, 7.70 g/cm³", "Neighbours: Pb1 has 4 O (1 at 2.35, 2 at 2.38 and 1 at 2.42 Å), 3 Br (1 at 3.60, 1 at 3.61 and 1 at 3.71 Å) and 7 Pb at 3.63 to 3.91 Å [1 more Br at 4.34 Å]. Pb2 has 4 O (3 at 2.24 to 2.34 and 1 at 2.87 Å), 3 Br (1 at 3.39, 1 at 3.52 and 1 at 3.96 Å) and 9 Pb at 3.63 to 3.98 Å [1 more Br at 4.54 Å]. Pb3 has 4 O (2 at 2.33, 1 at 2.40 and 1 at 2.54 Å) and 2 Br at 3.50 and 3.58 Å [2 more Br at 3.79 to 3.82 Å]. Pb4 has 4 O (1 at 2.20, 1 at 2.33 and 2 at 2.75 Å, the nearest two 82° apart), 3 Br (1 at 3.19, 1 at 3.88 and 1 at 3.91 Å) and 5 Pb at 3.67 to 3.92 Å [1 more Br at 4.37 Å]. Pb5 has 3 O (1 at 2.29, 1 at 2.32 and 1 at 2.87 Å, the nearest two 81° apart) and 3 Br (1 at 2.92, 1 at 3.35 and 1 at 3.36 Å). Pb6 has 4 O at 2.25 to 2.63 Å and 3 Br (1 at 3.50, 1 at 3.51 and 1 at 3.53 Å) [1 more Br at 4.11 Å]. Pb7 has 3 O (1 at 2.21, 1 at 2.42 and 1 at 2.50 Å) and 3 Br (1 at 3.20, 1 at 3.27 and 1 at 3.70 Å) [1 more O at 3.43 Å]. B has 3 O (2 at 1.37 and 1 at 1.38 Å). O1, O2 and O3 have 4 Pb at 2.20 to 2.42 Å. O4 has 4 Pb at 2.21 to 2.54 Å. O5 has 1 B at 1.37 Å and 4 Pb (1 at 2.50, 1 at 2.53 and 2 at 2.87 Å). O6 has 1 B at 1.38 Å and 3 Pb (1 at 2.29, 1 at 2.42 and 1 at 2.75 Å). O7 has 1 B at 1.37 Å and 3 Pb (1 at 2.32, 1 at 2.63 and 1 at 2.75 Å). Br1 has 8 Pb (2 at 3.20, 4 at 3.50 and 2 at 3.71 Å). Br2 has 6 Pb (2 at 3.35, 2 at 3.91 and 2 at 3.96 Å, the nearest two 89° apart). Br3 has 6 Pb at 3.19 to 3.70 Å. Br4 has 6 Pb at 2.92 to 3.60 Å. The shortest Pb–B distance is 2.94 Å.", "Formation energy: −1.456 eV per atom, from fcc Pb (space group Fm-3m), α-rhombohedral B (space group R-3m), O₂ molecules and solid Br₂ (space group Cmce).", "Magnetism: no moments.", "r²SCAN had relaxed the crystal to 21.82 Å³ per atom.", "Band gap (r²SCANh): 2.92 eV, indirect, from a point near k = (0.13, 0.4, 0) to Γ. At their nearest, the two edges' k-points lie 0.29 Å⁻¹ apart. The least direct gap is 2.96 eV, at Γ. Spin–orbit coupling, which is left out, may narrow this gap. In our tests on 186 insulators with lead, pooled over methods from PBE and r²SCAN to hybrids and G₀W₀, it took 0.3 eV off the gap in the median, and up to 1.4. On this structure r²SCAN's gap is 2.34 eV, and its least direct gap is 2.38 eV. Here k is in the reciprocal axes of the conventional cell."]}, "run_times": {"this_calculation": ["The learned potential PET-MAD, first guess at the structure, which DFT may not use (72 atoms): 17 s on 4 vCPUs (AMD EPYC).", "r²SCAN single point, 3 runs (72 atoms): from 11 s (4 k-points) to 56 s (30 k-points) on 16 vCPUs (AMD EPYC), summing to 95 s.", "r²SCAN relaxation, 2 runs (72 atoms): 48 s (30 k-points, 2 steps) and 90 s (9 k-points, 10 steps) on 16 vCPUs.", "r²SCANh relaxation (72 atoms, 4 k-points, 9 steps): 3.7 min on 32 vCPUs (AMD EPYC).", "r²SCAN single point with band energies, 2 runs (72 atoms, 9 k-points): 33 s (bands at 13 k-points) and 45 s (bands at 32 k-points) on 16 vCPUs (AMD EPYC).", "r²SCANh single point with band energies (72 atoms, 4 k-points, bands at 1 k-point): 2.4 min on 32 vCPUs (Intel Xeon).", "Together these used 4.7 vCPU-hours."]}}